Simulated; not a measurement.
{"formula": "Nb3Te4", "space_group": "P6_3/m", "property": "optical response and colour of a metal", "method": {"name": "r²SCAN+rVV10", "program": "dft", "known_error": "In our tests on 21 metals, its reflectance near 633 nm missed the measured one by 4 percentage points in the median, but by 19 to 28 in copper, TiN and AuAl₂, and in an earlier test by 38 in VN."}, "notes": ["The spectrum is that of independent particles, without local fields or spin–orbit coupling. The free electrons' damping isn't calculated, but taken as 0.1 eV. The transitions between bands are smeared by 0.1 eV, and their lifetimes, which would smooth peaks and dips, are left out.", "A reflectance is a flat surface's at normal incidence, and the colour is that of its mirror reflection in daylight. They and ε are means over polarisations. The film is free-standing and has that mean ε, and the sunlight is AM1.5G. The sphere is far smaller than the wavelength, and a value for a range is a mean over photon energy. The dip is the lowest clear local minimum from 390 to 750 nm, and its place is only rough.", "The lowest plasmon is taken as the first energy at which ε₁ rises through zero with an ε₂ under 2, or under 5 if that zero is sharp. The strongest peak of energy loss can lie far higher."], "caution": "Some of these results are doubtful; see the notes after them.", "structure": {"cell": {"a": 10.732, "c": 3.65}, "sites": [["Nb", "6h", 0.4889, 0.1019, 0.25], ["Te", "2c", "1/3", "2/3", 0.25], ["Te", "6h", 0.3368, 0.2723, 0.25]], "relaxed_in": "r²SCAN+rVV10", "starting_structure": "a measured one from the Crystallography Open Database"}, "values": {"unscreened_plasma_energy_of_free_electrons_eV": 1.62, "least_unscreened_plasma_energy_over_polarisations_eV": 0.49, "polarisation_of_plasmon_and_onset": "along c", "lowest_plasmon_eV": 7.14, "interband_onset_eV": null, "reflectance_percent": {"450 nm": 39, "550 nm": 41, "633 nm": 47, "650 nm": 48}, "permittivity_at_633_nm": {"ε1": 11, "ε2": 19}, "dip_in_reflectance": {"wavelength_nm": 420, "reflectance_percent": 37}, "interband_ε2": {"0.5 eV": 8.1, "0.75 eV": 4.4, "1 eV": 7.0, "1.25 eV": 12, "1.5 eV": 12, "2 eV": 18, "3 eV": 11, "5 eV": 12}, "colour_CIELAB": {"L*": 71, "a*": 5, "b*": 4, "C*": 6}, "sunlight_absorbed_by_an_opaque_piece_percent": 58, "daylight_through_a_10_nm_film_percent": 31, "width_of_hyperbolic_range_eV": 0.0, "absorption_of_a_small_sphere_in_water_um2_per_um3": {"400 to 700 nm": 11, "700 to 1350 nm": 2.9}, "mean_interband_ε2_from_800_to_2500_nm": 8.5}, "ground_state": {"method": "r²SCAN+rVV10", "program": "dft", "energy_above_hull_meV_per_atom": 0, "magnetic_order": "none"}, "notes_on_the_results": {"notes": ["The free electrons' plasma energy is 1.62 eV (0.5 across c and 2.7 along c). The plasmon is given for light polarised along c, where the crystal conducts best. That polarisation's ε₁ first rises through zero at 0.69 eV, but with an ε₂ of 8.6 that is too damped to count as a plasmon. The lowest zero that is sharp, or has little loss, is the plasmon at 7.14 eV. By axis, the lowest plasmons are: none under 8 eV across c and 7.14 eV (a zero at 0.69 eV is too damped) along c.", "Up to 8 eV, the mean ε₂ of the transitions between bands has local peaks of 19 at 1.9 eV and 16 at 3.5 eV. For light polarised along c, the ε₂ of the transitions between bands is already over 1 at 0.3 eV, the lowest energy that is looked at, so no onset is given. A clear window, in which it stays under 1 just above the plasmon, is looked for only where the plasmon lies under 5 eV.", "At 633 nm, depending on the polarisation, it reflects 46% across c and 50% along c, a contrast of 4 points.", "The absorption of a small sphere of it in water has no strong, clear peak between 0.5 and 5 eV, but rises to 43 μm² per μm³ by 5 eV. The sphere's plasmon needs ε₁ near −3.5 and a small ε₂.", "From 3.53 eV to 5.07 eV, ε₁ is negative for one polarisation and positive for another, and that is the widest of several such stretches. But to count as hyperbolic it has to be larger in size than ε₂ in both, and no such range is 0.05 eV wide. Within that stretch it comes nearest at 4.40 eV, where ε is 5.8 + 14i across c and −2.5 + 9.8i along c.", "Its free electrons move almost only along one direction. Such a metal often opens a gap by a Peierls distortion, which needs a larger cell or less symmetry than the relaxation allows.", "The remaining notes are on the crystal's structure and ground state.", "Learned potentials relaxed some other structures of this formula and put them higher, and DFT didn't calculate them, so one may still be lower."]}, "run_times": {"this_property": ["r²SCAN+rVV10 single point with independent-particle optics (14 atoms, 192 k-points, 130 empty bands): 34 min on 16 vCPUs (AMD EPYC)."]}}